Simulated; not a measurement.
{"material": "amorphous Sn₇₃Ga₁₇In₁₀ oxide", "nominal_atomic_percent": {"Ga": 5.93, "In": 3.49, "O": 65.1, "Sn": 25.48}, "how_its_cells_were_made": "The learned potential PET-MAD-S 1.6 cooled 6 melts of about 101 atoms (starting temperature 3200 to 3700 K) at 71 to 240 K/ps, with its pressure corrected to DFT's, to 45% of their starting temperature, and then to 300 K in a few ps. VASP, in r²SCAN+rVV10 without spin, then relaxed each glass's atoms and volume at 0 K. Springs kept the hot anions from pairing. So fast a quench leaves more disorder than a real glass has, and the composition may really crystallise or unmix.", "cell": "Number 5 of 6. One cell's values scatter about the glass's.", "atoms_in_the_cell": {"Ga": 6, "In": 4, "O": 67, "Sn": 26}, "structure": {"method": "A learned potential's quench, last relaxed in r²SCAN+rVV10 by our DFT code.", "cubic_cell_side_angstrom": 10.9, "positions_angstrom": {"Ga": [[8.85, 2.32, 4.45], [4.37, 2.17, 6.32], [9.83, 1.23, 9.12], [5.15, 7.1, 3.47], [3.51, 7.57, 8.61], [2.99, 7.63, 5.21]], "In": [[2.52, 4.81, 6.56], [4.28, 1.91, 1.44], [0.74, 9.79, 8.81], [1.46, 2.83, 3.41]], "O": [[6.84, 7.31, 9.77], [2.54, 1.26, 7.27], [9.1, 2.33, 10.44], [8.45, 0.59, 4.94], [9.78, 7.63, 10.51], [1.33, 9.45, 0.03], [4.86, 8.56, 7.6], [3.44, 3.11, 2.92], [8.25, 0.82, 8.06], [7.58, 3.65, 8.07], [6.53, 6.09, 6.93], [7.08, 9.91, 3.39], [0.95, 4.88, 2.71], [8.6, 9.02, 1.56], [10.21, 2.56, 3.28], [9.06, 5.61, 8.74], [3.37, 6.05, 1.06], [9.64, 8.78, 5.45], [8.13, 8.61, 7.68], [2.34, 9.38, 5.67], [4.6, 2.71, 8.11], [5.25, 10.9, 1.24], [9.77, 2.78, 5.93], [1.96, 6.81, 9.49], [2.65, 8.45, 3.2], [1.5, 3.37, 5.53], [6.28, 1.85, 6.26], [4.44, 5.94, 9.41], [4.88, 8.14, 4.97], [4.28, 3.78, 5.5], [4.29, 8.41, 10.34], [10.67, 0.05, 7.18], [4.32, 0.42, 5.49], [1.05, 0.91, 4.64], [0.34, 5.45, 7.35], [9.22, 5.61, 5.83], [5.74, 3.47, 1.71], [0.42, 5.05, 10.68], [7.54, 3.58, 4.26], [1.01, 2.41, 1.24], [0.51, 7.19, 1.55], [5.83, 7.59, 1.87], [3.08, 6.74, 6.88], [8.93, 4.08, 1.43], [10.49, 0.18, 1.22], [1.18, 6.87, 4.84], [2.68, 9.38, 8.47], [6.81, 9.92, 6.13], [6.99, 9.99, 10.48], [3.54, 6.15, 3.95], [6.63, 4.94, 10.62], [6.26, 1.9, 10.25], [9.72, 10.19, 9.67], [7.43, 7.49, 4.66], [10.7, 2.67, 8.18], [5.65, 1.62, 3.48], [0.99, 1.01, 9.59], [10.85, 8.0, 7.9], [10.75, 9.28, 3.12], [7.96, 1.52, 1.77], [3.39, 0.72, 10.54], [2.47, 0.33, 2.37], [3.3, 3.24, 10.8], [6.03, 5.48, 3.71], [9.14, 6.5, 2.98], [2.28, 4.05, 8.54], [5.12, 0.14, 8.41]], "Sn": [[2.87, 2.19, 9.11], [6.5, 1.85, 8.27], [9.92, 2.11, 1.37], [6.99, 5.51, 8.75], [8.79, 10.32, 6.65], [0.64, 1.77, 6.43], [1.66, 10.08, 3.83], [10.59, 9.0, 1.05], [10.64, 7.08, 6.13], [2.1, 6.57, 2.66], [5.26, 6.77, 0.2], [7.2, 10.59, 1.52], [4.92, 10.26, 10.23], [10.33, 5.48, 1.56], [9.54, 4.13, 7.38], [6.33, 0.39, 4.8], [8.28, 8.72, 9.64], [3.72, 10.19, 7.01], [5.27, 3.61, 3.71], [7.28, 3.18, 0.48], [1.53, 0.51, 0.61], [6.36, 7.98, 6.41], [0.01, 6.42, 9.21], [7.92, 5.54, 4.31], [8.78, 8.62, 3.59], [2.64, 5.07, 10.32]]}}, "density": {"method": "The volume that VASP's r²SCAN+rVV10 gave after the learned potential's quench.", "known_error": "It was 4% from the measured density (root mean square) in 45 oxide glasses and dense films.", "g_per_cm3": 6.46}, "thermal_conductivity": {"method": "Calculated by the harmonic theory of Allen and Feldman, in r²SCAN+rVV10 without spin, by our plane-wave PAW DFT code. That relaxed the cell's atoms again at its volume, to 0.003 eV/Å, and found its force constants by perturbation theory, at 500 eV and Γ. They were interpolated to 4×4×4 wavevectors, with the long-ranged forces of the Born charges. A mode's diffusivity sums its couplings to the others by the heat flux, and we gave that sum's delta function a Gaussian's standard deviation of 1.1 meV, which is four spacings of the lower half of the modes. The modes have Bose–Einstein statistics, and the structure is frozen at every temperature. Anharmonicity, the long free paths of sound waves, any electrons' heat and a film's interfaces are left out.", "known_error": "It usually reads low, and it failed its check on films. For about 55 bulk oxide glasses at room temperature, it gave a median 0.8 of the measured value, and 0.65 to 1.1 for eight in ten. About a quarter of those were measured as diffusivities, which we multiplied by our own heat capacities. For 19 oxide and nitride films the median was 0.8 too, but that range was 0.5 to 1.6, and it predicted the changes between one laboratory's films no better than assuming none. In–Zn and In–Ga–Zn oxides read 0.45 to 0.75, and no oxide of Hf or Zr could be checked. Other temperatures are nearly unchecked, and the cold values can be much lower still, as Si₃N₄'s was at 100 K.", "at_300_k_w_per_m_k": 0.809, "along_x_y_and_z_at_300_k_w_per_m_k": [0.763, 0.839, 0.824], "by_temperature_w_per_m_k": {"100 K": 0.425, "150 K": 0.571, "200 K": 0.677, "250 K": 0.754, "300 K": 0.809, "400 K": 0.877, "500 K": 0.916, "600 K": 0.938}}, "dielectric_response": {"method": "Perturbation theory in r²SCAN+rVV10 by our DFT code, on a shifted 2×2×2 mesh, with the ions' part from the harmonic modes at Γ. One soft mode can dominate that part in a cell.", "known_error": "These weren't themselves checked against measurements. In 356 oxide cells both constants were a median 2% above those of a method in VASP, whose static constant erred by about 25% against measured oxides. That one was 1.6 to 1.8 times too high for five of nine films with much La or Zr, and only 0.4 to 0.6 of the four highest measured constants, those of Nb₂O₅, SrTa₂O₆, LaLuO₃ and a bismuth borate.", "electronic_dielectric_constant": 4.23, "static_dielectric_constant": 13.9, "mean_born_charges_e": {"Ga": 3.11, "In": 3.5, "O": -2.07, "Sn": 4.09}}, "notes_on_the_results": {"remarks": ["1 of the 6 melts showed Bragg peaks at first, and ended amorphous only when cooled again, faster."]}, "run_times": ["r²SCAN+rVV10 relaxation, perturbation theory with a field and Allen–Feldman sums in our DFT code (103 atoms): 647 s on 16 vCPUs (AMD EPYC)."]}